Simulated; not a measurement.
{"formula": "RuBi4I2", "space_group": "I4/m", "property": "orbital make-up of the electronic states", "method": {"name": "r²SCAN+rVV10, with Löwdin's projections of the states", "program": "our DFT code", "known_error": "In our tests on 61 crystals, our DFT code and VASP agreed within 0.05 eV on a centre and 1 point on a share nine times in ten, but another choice of orbitals often changes a share by 10 to 60% of itself, and typically moves a centre by 0.1 eV, or by 0.3 for an early metal's d and 0.7 for a metal's p."}, "notes": ["Our DFT code projects the states on free atoms' orbitals, made orthogonal by Löwdin's method, and our own script averages over energy, so counts and shares are approximate.", "A shell's centre is the mean energy of the middle 80% of its filled states, over all its element's atoms, and its marks are the means around their 10% and 90% points. Its count includes its share of the bonds, so a formally empty shell has one too.", "Energies are from the valence-band top, and states are counted down to −12 eV, or −17 for Bi 6s, Bi 6p and I 5p. A shell may have gaps between its marks, so its centre is a mean and needn't be a level. Weight in a distant band can pull a mark far out, and the centre too.", "The shares of the highest filled and the lowest empty state are means over any states that are degenerate with them. Those within 0.3 eV can differ, since a flatter band nearby can outweigh that state.", "The rest of the states lies in shells that aren't named, such as most elements' outer s, or in no orbital, as between the atoms. Most metals' empty p shells aren't projected on, so their neighbours' counts and shares take in part of that weight.", "These states are calculated without spin–orbit coupling, which would split Bi 6p and I 5p."], "caution": "The crystal's structure or ground state is in some doubt; see the notes after the results.", "structure": {"cell": {"a": 11.89, "c": 6.785}, "sites": [["Ru", "4e", 0, 0, 0.2098], ["Bi", "8h", 0.0923, 0.177, 0], ["Bi", "8h", 0.3334, 0.4349, 0], ["I", "8h", 0.1066, 0.6446, 0]], "relaxed_in": "r²SCAN+rVV10", "starting_structure": "a calculated one from the Materials Project"}, "values": {"filled_shells": {"Ru 4d": {"electrons_per_atom": 7.5, "centre_eV": -1.9, "lower_mark_eV": -4.1, "upper_mark_eV": -0.6}, "Bi 6s": {"electrons_per_atom": 1.9, "centre_eV": -10.37, "lower_mark_eV": -12.4, "upper_mark_eV": -5.2}, "Bi 6p": {"electrons_per_atom": 2.9, "centre_eV": -2.54, "lower_mark_eV": null, "upper_mark_eV": -0.6}, "I 5p": {"electrons_per_atom": 5.3, "centre_eV": -2.33, "lower_mark_eV": -4.0, "upper_mark_eV": -1.0}}, "shares_within_0.3_eV_of_the_valence_band_top_percent": {"Ru 4d": 44, "Bi 6p": 40, "I 5p": 12, "Bi 6s": 1, "the rest": 3}, "shares_within_0.3_eV_of_the_conduction_band_bottom_percent": {"Bi 6p": 66, "Ru 4d": 15, "I 5p": 14, "Bi 6s": 1, "the rest": 5}, "shares_of_the_highest_filled_state_percent": {"Ru 4d": 75, "Bi 6p": 21, "I 5p": 1, "the rest": 4}, "shares_of_the_lowest_empty_state_percent": {"Bi 6p": 67, "Ru 4d": 15, "I 5p": 13, "the rest": 5}}, "ground_state": {"method": "r²SCAN+rVV10", "program": "our DFT code", "energy_above_hull_meV_per_atom": 0, "magnetic_order": "none"}, "notes_on_the_results": {"notes": ["Part of Bi 6p lies far down, among the s bands, which pull its lower mark down to −6.4 eV, so that isn't given as a value.", "The remaining notes are on the crystal's structure and ground state.", "Spin–orbit coupling narrows the gap in r²SCAN+rVV10 little, if at all. In our tests on such compounds of Pb, Bi or Po, that gap was typically 20 to 30% narrower than HSE06's, which may itself be too wide."]}, "run_times": {"this_property": ["Our DFT code, r²SCAN+rVV10 single point with density of states (14 atoms, 5×5×5 k-mesh, 10×10×10 k-mesh for the density of states): 71 s on 16 vCPUs (AMD EPYC)."]}}